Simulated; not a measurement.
{"formula": "Sr2LaMoO6", "space_group": "C2/m", "property": "magnetic ordering temperature, exchange couplings and magnons", "method": {"name": "r²SCAN+U (U = 2.7 eV on Mo) fit to collinear orders' energies, with a classical Monte Carlo", "program": "The DFT code and UppASD 6.0.2", "known_error": "On oxides and fluorides with a U it was mostly too low, and came within a quarter of the measured ordering temperature for 7 of 9 in our first test but only 1 of 11 in a second, where it gave 0.1 to 2 times the measured one, and it was far too high for a ferromagnetic iodide."}, "notes": ["The couplings are from the energies of collinear orders, with the relaxed crystal held. 18 runs were made, in cells of up to 40 atoms. The k-meshes have 16 to 36 points.", "The Curie–Weiss temperature is much rougher than an ordering temperature, and can have the wrong sign where couplings compete.", "A coupling's neighbours are the number of such pairs that an atom of its first site has, on average.", "With the same couplings, quantum spins S would have mean-field and Curie–Weiss temperatures (S + 1)/S times as large as these classical ones.", "With a U the couplings and magnons may still be too strong. Classical spins order too low, which can hide that in the temperature.", "The remaining notes are on the crystal's structure and ground state.", "The gap in r²SCAN+U may be too narrow, but a U on Mo or W can also open a gap in a crystal that is really a metal.", "r²SCAN+U can choose the wrong magnetic order, or give one to a crystal that really has none.", "A U can give moments to a compound with one d electron that really has none, as it does the metal SrVO₃, and VO₂, whose ions really pair."], "caution": "Some of these results are doubtful; see the notes after them.", "values": {"neel_temperature_K": null, "mean_field_temperature_K": 30, "curie_weiss_temperature_K": -29, "model_keeps_the_order": true, "magnon_bandwidth_meV": 16, "fastest_magnon_speed_km_per_s": 11, "mean_spins_with_what_they_induce_μB": {"Mo": 1.0}, "chief_couplings": [{"pair": "Mo–Mo", "distance_Å": 5.89, "neighbours": 4, "spins": "half opposed", "J_meV": 0.18}, {"pair": "Mo–Mo", "distance_Å": 5.99, "neighbours": 2, "spins": "opposed", "J_meV": -2.75}, {"pair": "Mo–Mo", "distance_Å": 6.02, "neighbours": 2, "spins": "opposed", "J_meV": -1.27}, {"pair": "Mo–Mo", "distance_Å": 6.02, "neighbours": 4, "spins": "half opposed", "J_meV": 0.04}, {"pair": "Mo–Mo", "distance_Å": 8.48, "neighbours": 4, "spins": "parallel", "J_meV": -0.08}]}, "structure": {"cell": {"a": 10.136, "b": 5.989, "c": 6.01, "beta": 124.53}, "sites": [["Sr", "4i", 0.2452, 0, 0.7202], ["La", "2a", 0, 0, 0], ["Mo", "2d", 0, 0.5, 0.5], ["O", "4i", 0.285, 0, 0.1799], ["O", "8j", 0.0621, 0.2646, 0.3349]], "relaxed_in": "r²SCAN+U (U = 2.7 eV on Mo)", "starting_structure": "a calculated one from the Alexandria database"}, "ground_state": {"method": "r²SCAN+U", "program": "dft", "energy_above_hull_meV_per_atom": 56, "magnetic_order": "antiferromagnetic"}, "notes_on_the_results": {"notes": ["They are fitted to E = −Σ J e·e over pairs of unit vectors, so a positive J favours parallel spins. There are 6 couplings, out to 8.5 Å, which take in those of longer bonds. Of the couplings, 1 is too small to tell from none, and taken as none. The fit misses the energies by 0.01 meV per spin, where those energies span 8.5 meV per spin.", "All of one atom's couplings add up to: Mo +7.72 meV. In such a sum each counts as positive where it favours this order. In the model, parallel spins lie 7.6 meV per spin above this order, with the structure held.", "In the model this order is stable against every small turn, so no spiral, canting or other order lies lower.", "In a classical Monte Carlo (UppASD) it orders at 9.6 K, against 30 K in mean field. In one direction the order has next to no stiffness, so the Monte Carlo's figure depends much on the shape of the sample that was simulated, and isn't given as a value.", "The magnons are from linear spin-wave theory without anisotropy. The long waves' speed in the slowest direction couldn't be settled.", "The remaining notes are on the crystal's structure and ground state.", "Another structure of this formula, one built by analogy with a form of Sr₂GdMoO₆, in space group P2_1/c, lies 9 meV per atom below the crystal."]}, "run_times": {"this_property": ["r²SCAN+U single point, 12 runs (spin-polarised): from 10 s (20 atoms, 36 k-points) to 31 s (40 atoms, 18 k-points) on 16 vCPUs (AMD EPYC), summing to 3.6 min.", "r²SCAN+U single point, 6 runs (20 atoms, spin-polarised): from 21 s (32 k-points) to 38 s (36 k-points) on 4 vCPUs (AMD EPYC), summing to 2.7 min.", "UppASD, classical Heisenberg Monte Carlo temperature scan with the model's ground state and spin waves (2 spins and 16 couplings per cell, supercells of some thousands of spins): 90 s on 16 vCPUs (AMD EPYC).", "Together these used 93 vCPU-minutes."]}}